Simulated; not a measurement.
{"formula": "Ca2Ni3CuGa4", "space_group": "P-4m2", "property": "relaxed structure and formation energy", "method": {"name": "r²SCAN", "program": "dft", "known_error": "On alloys and other crystals with few anions or none in our tests, it missed measured formation enthalpies by 0.05 eV per atom and volumes by 1.5% on average. Its competing phases and elements may have used any of our builds. Put on one zero, their energies agreed within 0.13 meV per atom in nine of ten, but about one magnetic run in fifty ended in another state."}, "notes": ["A learned potential took the relaxation's first steps, and DFT finished it. No distortion of lower symmetry was looked for, except any that an order of spins or orbitals brings, so the crystal may be unstable against one.", "The hull is built from a list of measured and predicted phases of these elements, in the same method. Most of those were relaxed by a learned potential and then loosely by DFT, which in a few left the potential's cell as it was.", "In our tests the cohesive energies of 22 transition metals missed by 0.4 eV per atom on average, and a compound carries its elements' errors in proportion.", "The states at the Fermi level are averaged over about 0.1 eV.", "A label such as Ni1 counts that element's sites, in the structure's order.", "The formation energy is relative to fcc Ca, ferromagnetic fcc Ni, fcc Cu and α-Ga.", "Our list of phases has no other structure of this formula, so none was compared."], "values": {"formation_energy_eV_per_atom": -0.414, "energy_above_hull_meV_per_atom": 51, "cohesive_energy_eV_per_atom": 3.75, "band_gap_eV": 0.0, "states_at_fermi_level_per_eV_per_atom": 0.51, "unenhanced_sommerfeld_coefficient_mJ_per_K2_per_mol_of_atoms": 1.2, "density_g_per_cm3": 5.96, "volume_Å3_per_atom": 16.69, "magnetic_order": "none", "dimensions_of_bonding": 3, "is_polar": false, "nearest_neighbours_Å": {"Ni–Ga": 2.35, "Cu–Ga": 2.41, "Ca–Ni": 3.12}, "neighbours": {"Ca": "6 Ni (2 at 3.12 and 4 at 3.22 Å), 2 Cu at 3.12 Å and 8 Ga at 3.19 Å", "Ni1": "4 Ga at 2.41 Å, 4 Cu at 2.98 Å and 4 Ca at 3.12 Å [distorted cuboctahedron]", "Ni2": "5 Ga (1 at 2.35 and 4 at 2.41 Å) and 4 Ca at 3.22 Å", "Cu": "4 Ga at 2.41 Å, 4 Ni at 2.98 Å and 4 Ca at 3.12 Å", "Ga1 and Ga2": "4 Ni at 2.41 Å, 4 Ga at 2.98 Å and 4 Ca at 3.19 Å", "Ga3": "3 Ni (1 at 2.35 and 2 at 2.41 Å), 2 Cu at 2.41 Å and 4 Ca at 3.19 Å"}, "shortest_distances_of_other_pairs_Å": {"Ni–Ni": 3.79}, "lowest_mixture_of_other_formulas": [{"formula": "CaNi2Ga3", "space_group": "Cmcm", "share_of_atoms": 0.57, "formation_energy_eV_per_atom": -0.514, "structure_is_from": "the Materials Project"}, {"formula": "Ca3Ni4Ga4", "space_group": "I-43m", "share_of_atoms": 0.302, "formation_energy_eV_per_atom": -0.508, "structure_is_from": "the Materials Project"}, {"formula": "CaCu5", "space_group": "P6/mmm", "share_of_atoms": 0.12, "formation_energy_eV_per_atom": -0.115, "structure_is_from": "the Materials Project"}, {"formula": "CaGa2", "space_group": "P6_3/mmc", "share_of_atoms": 0.007, "formation_energy_eV_per_atom": -0.601, "structure_is_from": "the Materials Project"}], "energy_above_that_mixture_meV_per_atom": 51}, "structure": {"cell": {"a": 4.216, "c": 9.389}, "sites": [["Ca", "2g", 0, 0.5, 0.2455], ["Ni", "1a", 0, 0, 0], ["Ni", "2g", 0, 0.5, 0.6249], ["Cu", "1b", 0.5, 0.5, 0], ["Ga", "1c", 0.5, 0.5, 0.5], ["Ga", "1d", 0, 0, 0.5], ["Ga", "2g", 0, 0.5, 0.8755]], "relaxed_in": "r²SCAN", "before_relaxation": {"source": "a calculated one from the Alexandria database", "space_group": "P-4m2", "cell": {"a": 4.244, "c": 9.575}, "sites": [["Ca", "2g", 0, 0.5, 0.2452], ["Ni", "1a", 0, 0, 0], ["Ni", "2g", 0, 0.5, 0.626], ["Cu", "1b", 0.5, 0.5, 0], ["Ga", "1c", 0.5, 0.5, 0.5], ["Ga", "1d", 0, 0, 0.5], ["Ga", "2g", 0, 0.5, 0.8744]]}}, "notes_on_the_results": {"notes": ["No lower state came from starting with parallel or opposed spins."]}, "run_times": {"relaxation_and_ground_state": ["The learned potential PET-OMat, first guess at the structure, which DFT may not use (10 atoms): 7 s on 4 vCPUs (Intel Xeon).", "r²SCAN single point, 11 runs: from 13 s (10 atoms, 196 k-points, light settings) to 63 s (20 atoms, 98 k-points, spin-polarised, light settings) on 4 vCPUs (AMD EPYC), summing to 5.1 min.", "r²SCAN single point, 2 runs (20 atoms, spin-polarised, light settings): 19 s (108 k-points) and 33 s (128 k-points) on 16 vCPUs (AMD EPYC).", "r²SCAN relaxation (10 atoms, 256 k-points, 6 steps): 16 s on 16 vCPUs (AMD EPYC).", "r²SCAN single point with band energies (10 atoms, 294 k-points, bands at 144 k-points): 16 s on 16 vCPUs (AMD EPYC).", "Together these used 43 vCPU-minutes."]}}